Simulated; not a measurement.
{"formula": "K2NbCl4F2", "space_group": "C2/m", "property": "effective masses", "method": {"name": "r²SCAN+rVV10 without spin–orbit coupling or phonons, as the bare bands' conductivity masses, averaged over each edge's carriers at 300 K", "program": "The DFT code and BoltzTraP2 26.3.1"}, "notes": ["A carrier's mass is the harmonic mean over directions.", "The distance to the next band is the least at one k-point, among the states within 0.1 eV of the edge.", "The moments are held in their order, which a real crystal may have lost at 300 K. Another order, even of nearly the same energy, can halve or double a heavy mass.", "Values are capped at 50 mₑ. A heavier mass is only rough, and the interpolation's noise can make it far too light.", "The remaining notes are on the crystal's structure and ground state.", "Without a U, the gap in r²SCAN+rVV10 of a compound with moments on an open d shell can be several times too narrow.", "r²SCAN+rVV10 can choose the wrong magnetic order, or give one to a crystal that really has none."], "caution": "Some of these results are doubtful; see the notes after them.", "structure": {"cell": {"a": 8.561, "b": 9.885, "c": 6.488, "beta": 130.22}, "sites": [["K", "4g", 0, 0.2169, 0], ["Nb", "2c", 0, 0, 0.5], ["Cl", "4h", 0, 0.2481, 0.5], ["Cl", "4i", 0.2902, 0, 0.9852], ["F", "4i", 0.1704, 0, 0.4057]], "relaxed_in": "r²SCAN+rVV10", "starting_structure": "a calculated one, made by putting other elements into a structure from the Materials Project or the Crystallography Open Database and relaxing it with the learned potential PET-OMat"}, "values": {"electron_mass_mₑ": 12, "electron_masses_by_direction_mₑ": {"along b": 6.8, "along a": 9.9, "normal to the ab plane": "over 50"}, "electron_density_of_states_mass_mₑ": 8.9, "effective_density_of_conduction_states_at_300_K_per_cm3": 6.6e+20, "distance_to_the_next_conduction_band_of_its_spin_eV": 0.0, "hole_mass_mₑ": "over 50", "hole_masses_by_direction_mₑ": {"along b": 34, "normal to the ab plane": 36, "along a": "over 50"}, "hole_density_of_states_mass_mₑ": 21, "effective_density_of_valence_states_at_300_K_per_cm3": 2.4e+21, "distance_to_the_next_valence_band_of_its_spin_eV": 2.24}, "ground_state": {"method": "r²SCAN+rVV10", "program": "dft", "energy_above_hull_meV_per_atom": 0, "magnetic_order": "antiferromagnetic"}, "notes_on_the_results": {"notes": ["Electrons: 6.76 mₑ along b, 9.94 along a and 740 normal to the ab plane, with a harmonic mean of 12.0. Their density-of-states mass, with all bands and valleys, is 8.86 mₑ. At the edge's own wavevector, the next band of its spin lies 0.10 eV higher. Among the states within 0.1 eV of the edge, that vertical distance falls to zero.", "Holes: 34.5 mₑ along b, 35.6 normal to the ab plane and 1100 along a, with a harmonic mean of 52. Their density-of-states mass, with all bands and valleys, is 21.0 mₑ. At the edge's own wavevector, the next band of its spin lies 2.58 eV lower. Among the states within 0.1 eV of the edge, that vertical distance falls to about 2.24 eV.", "The gap of these bands, 1.29 eV, is well under HSE06's, 2.57, so their edges may be other states than the real ones, or have other shapes.", "The magnetic cell is twice as large as the crystal's primitive cell. That folds the bands, so the next band can be the same one, brought from another wavevector."], "on_the_method": {"known_error": "We have no test on magnets or on bands as narrow as its electrons' and holes', whose masses depend strongly on the functional, and whose real carriers often hop as small polarons."}}, "run_times": {"this_property": ["r²SCAN+rVV10 single point with band energies, 4 runs (18 atoms, 100 k-points, spin-polarised): from 16 s (bands at 44 k-points) to 1.9 min (bands at 320 k-points) on 16 vCPUs, summing to 4.0 min.", "BoltzTraP2, band interpolation and Boltzmann transport (18 atoms, 8 bands, 124 irreducible k-points): 3 s on 4 vCPUs (AMD EPYC).", "Together these used 64 vCPU-minutes."]}}